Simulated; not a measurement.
{"material": "amorphous Ge₄₄As₂₁Se₃₅", "family": "infrared chalcogenide glasses", "design": {"base": "Ge", "second": "Se", "second_percent": 35, "third": "As", "third_percent": 21, "fourth": null, "fourth_percent": 0}, "nominal_atomic_percent": {"As": 21.0, "Ge": 44.0, "Se": 35.0}, "method": "One cell of this glass, which learned potentials quenched from the melt and DFT then relaxed. One cell's values scatter about the glass's. The melts were cooled under a load, which was chosen to bring six trial glasses near their measured densities. So fast a quench leaves more disorder than a real glass has, and the composition may really crystallise or unmix. VASP then calculated the cells in r²SCAN+rVV10 at one k-point, without spin. A cell counts as relaxed if no force is over 0.15 eV/Å. A learned potential proposes how the ions follow a strain or a field, and directions in which it slides are pinned. That can leave one cell's modulus a fifth too high. The moduli are Voigt's averages, an upper bound. Neighbours are counted within 0.4 Å of the sum of their covalent radii but not across four-membered rings, and their means are over the atoms. The mean bond length averages each kind of bond's median. The formation energy is from the elements' crystals and molecules, whose runs had their own cutoff and k-meshes, with no correction. The electrons' responses are plain r²SCAN's. The spectrum is of independent electrons on a finer mesh, with the empty bands raised by HSE06's shift. Tauc's line is fitted where α is 100,000 to 400,000 per cm. The index is at 1550 nm, from that spectrum alone. The index leaves out the defects' absorption, below the Tauc gap or under 0.25 eV in r²SCAN. A nearly gapless cell's index can be a fifth from the others'.", "check_against_measurements": {"summary": "Against measurements on chalcogenide films and glasses, this method's mean error, and its root-mean-square error in a change, were: density 3% low and 4% (32 cases, and 1 with no value); Young's modulus 14% low and 20% (32 cases); index 7% high and 11% (18 cases); dielectric constant κ 4% high and 24% (8 cases, and 2 with no value); Tauc gap 22% low and 29% (27 cases). Over amorphous materials of all sorts, they were 1% high and 2% for 50 bond lengths, and 1% high and 13% for 53 coordination numbers. Between like materials the Tauc gap did no better than predicting no change. There were too few cases to judge dielectric constant κ. No formation energy or thermal conductivity was compared.", "properties": {"density": {"bar": "met", "least_change_taken_as_resolved": "10%"}, "Young's modulus": {"bar": "missed, with an error in a change of 20%, against a bar of 13% and 44% for predicting no change", "least_change_taken_as_resolved": "22%"}, "refractive index": {"bar": "missed, with an error in a change of 11%, against a bar of 3.5% and 22% for predicting no change", "least_change_taken_as_resolved": "13%"}, "mean bond length": {"bar": "missed, with an error in a change of 2.7% among films, against a bar of 2% and 22% for predicting no change", "least_change_taken_as_resolved": "4%"}, "mean coordination number": {"bar": "missed, with an error in a change of 13% (15% among films), against a bar of 10% and 69% for predicting no change", "least_change_taken_as_resolved": "17%"}}, "failed": {"Tauc gap, between like materials": "an error in a change of 29%, against a bar of 9% and 24% for predicting no change"}}, "atoms_in_the_cell": {"As": 22, "Ge": 45, "Se": 36}, "density_g_per_cm3": 4.857, "youngs_modulus_gpa": 34.261, "mean_coordination": 3.087, "mean_bond_length_angstrom": 2.486, "formation_energy_ev_per_atom": -0.043, "static_dielectric_constant": 19.612, "refractive_index": 4.026, "tauc_gap_ev": 0.613, "bulk_modulus_gpa": 26.476, "shear_modulus_gpa": 13.338, "electronic_dielectric_constant": 12.886, "hse06_gap_between_levels_at_gamma_ev": 0.93, "failures": [], "structure_from_the_learned_potential": {"cubic_cell_side_angstrom": 13.827, "positions_angstrom": {"As": [[8.27, 10.82, 9.899], [8.475, 5.786, 3.594], [3.585, 13.572, 5.129], [4.71, 5.502, 1.757], [9.897, 7.74, 2.974], [7.294, 12.225, 4.438], [6.148, 8.747, 1.815], [6.844, 0.147, 6.123], [10.552, 9.422, 13.43], [2.81, 0.272, 9.829], [10.955, 0.065, 5.617], [4.212, 11.482, 6.351], [8.135, 9.485, 3.026], [13.523, 3.778, 13.643], [6.127, 12.3, 7.803], [3.676, 5.016, 7.421], [8.241, 4.232, 1.677], [1.928, 1.58, 7.889], [8.914, 0.858, 11.054], [9.738, 12.859, 12.513], [7.706, 12.31, 13.78], [6.523, 5.108, 0.115]], "Ge": [[11.715, 2.331, 12.789], [12.471, 2.823, 6.654], [6.261, 6.753, 3.196], [10.864, 0.447, 0.378], [2.901, 7.343, 3.628], [2.363, 11.437, 3.328], [1.191, 1.865, 0.465], [2.069, 0.979, 2.743], [3.756, 2.005, 6.318], [5.309, 13.312, 3.318], [13.584, 6.696, 5.102], [2.411, 3.91, 4.747], [7.648, 9.424, 7.753], [11.306, 11.657, 6.61], [1.768, 6.099, 13.467], [6.804, 10.847, 11.953], [9.085, 7.316, 8.338], [11.464, 12.216, 9.012], [0.439, 9.747, 7.327], [4.601, 4.037, 9.482], [9.745, 7.316, 0.599], [9.509, 13.234, 3.735], [12.309, 5.862, 8.621], [5.908, 5.39, 6.473], [0.664, 9.056, 12.656], [12.871, 12.768, 0.736], [10.087, 9.484, 10.948], [4.043, 8.902, 11.076], [10.252, 4.93, 0.505], [3.013, 2.511, 10.835], [12.847, 10.277, 0.21], [1.726, 9.188, 2.361], [13.21, 1.314, 11.061], [9.058, 0.625, 7.124], [2.89, 7.253, 8.108], [4.455, 3.501, 3.208], [5.201, 0.209, 9.301], [9.192, 13.08, 9.241], [9.123, 10.71, 1.193], [7.316, 7.44, 0.133], [9.322, 3.201, 7.355], [1.103, 13.602, 6.32], [7.814, 5.15, 8.095], [4.793, 0.382, 0.004], [1.025, 7.142, 9.858]], "Se": [[4.669, 8.741, 8.613], [13.169, 9.005, 2.189], [6.919, 8.429, 11.822], [12.186, 10.332, 10.26], [10.483, 3.614, 5.335], [6.744, 4.851, 10.235], [1.567, 9.597, 10.529], [4.147, 11.992, 1.669], [5.627, 2.243, 8.02], [12.093, 4.144, 1.795], [4.628, 11.452, 11.421], [3.352, 2.584, 13.299], [1.161, 5.651, 3.217], [2.223, 11.65, 7.711], [13.177, 0.022, 9.005], [10.851, 11.572, 2.64], [5.829, 7.544, 5.416], [5.776, 1.556, 2.084], [0.689, 2.244, 4.283], [13.04, 10.567, 5.414], [10.162, 4.0, 12.143], [9.273, 10.463, 6.176], [11.201, 3.428, 8.863], [0.647, 13.768, 12.751], [2.857, 6.069, 11.196], [0.374, 12.921, 2.79], [2.652, 8.665, 0.14], [9.412, 1.164, 2.111], [11.009, 7.106, 6.96], [0.732, 3.302, 10.737], [6.292, 3.658, 4.813], [13.39, 6.978, 12.6], [10.054, 7.136, 10.575], [0.148, 4.937, 6.836], [6.479, 0.781, 11.323], [1.908, 8.112, 5.943]]}}, "structure_relaxed_by_dft": {"cubic_cell_side_angstrom": 13.843, "positions_angstrom": {"As": [[8.283, 10.782, 9.854], [8.475, 6.006, 3.791], [3.623, 13.699, 5.016], [4.752, 5.56, 1.818], [9.895, 7.912, 3.076], [7.279, 12.296, 4.297], [6.117, 8.799, 1.853], [6.871, 0.132, 6.076], [10.598, 9.491, 13.408], [2.816, 0.161, 9.845], [10.975, 13.763, 5.588], [4.265, 11.527, 6.103], [8.104, 9.643, 2.957], [13.552, 3.911, 13.747], [6.102, 12.259, 7.674], [3.652, 5.008, 7.422], [8.321, 4.345, 1.98], [1.954, 1.417, 7.896], [9.025, 0.841, 10.877], [9.874, 12.985, 12.515], [7.801, 12.434, 13.707], [6.627, 5.091, 0.292]], "Ge": [[11.821, 2.451, 12.773], [12.525, 2.78, 6.765], [6.221, 6.856, 3.324], [10.958, 0.615, 0.385], [2.922, 7.52, 3.569], [2.323, 11.572, 3.228], [1.135, 1.945, 0.539], [2.021, 1.14, 2.847], [3.777, 1.995, 6.33], [5.348, 13.508, 3.232], [13.646, 6.673, 5.17], [2.463, 3.966, 4.886], [7.626, 9.267, 7.789], [11.174, 11.422, 6.407], [1.609, 6.124, 13.405], [6.858, 10.869, 11.95], [9.093, 7.191, 8.466], [11.569, 11.962, 8.747], [0.444, 9.702, 7.285], [4.492, 3.962, 9.519], [9.829, 7.405, 0.689], [9.522, 13.257, 3.671], [12.353, 5.772, 8.762], [5.909, 5.383, 6.539], [0.668, 9.19, 12.609], [12.884, 12.887, 0.721], [10.093, 9.428, 10.931], [4.068, 8.875, 11.118], [10.289, 4.998, 0.697], [2.849, 2.428, 10.824], [12.871, 10.423, 0.146], [1.674, 9.317, 2.293], [12.933, 1.109, 10.932], [9.085, 0.476, 7.108], [2.964, 7.257, 8.161], [4.481, 3.537, 3.255], [5.203, 0.126, 9.251], [9.357, 12.943, 9.183], [9.145, 10.794, 1.104], [7.372, 7.46, 0.235], [9.35, 3.047, 7.491], [0.983, 13.378, 6.434], [7.794, 5.02, 8.195], [4.82, 0.543, 13.793], [0.971, 7.272, 9.763]], "Se": [[4.738, 8.786, 8.651], [13.139, 9.038, 2.05], [6.941, 8.437, 11.927], [12.175, 10.049, 10.023], [10.484, 3.532, 5.461], [6.646, 4.792, 10.314], [1.651, 9.727, 10.519], [4.078, 12.284, 1.512], [5.609, 2.205, 8.066], [12.222, 4.344, 1.925], [4.637, 11.396, 11.484], [3.285, 2.619, 13.286], [1.268, 5.747, 3.271], [2.348, 11.519, 7.594], [13.362, 13.443, 8.549], [10.853, 11.578, 2.619], [5.724, 7.596, 5.552], [5.84, 1.749, 1.993], [0.635, 2.424, 4.36], [13.065, 10.445, 5.322], [9.983, 3.93, 12.448], [9.139, 10.255, 6.057], [11.22, 3.283, 9.019], [0.615, 0.018, 12.871], [2.684, 6.048, 11.115], [0.303, 13.03, 2.826], [2.62, 8.777, 0.106], [9.487, 1.245, 2.146], [11.051, 7.078, 7.113], [0.568, 3.17, 10.77], [6.392, 3.737, 4.827], [13.347, 7.123, 12.492], [10.008, 7.055, 10.729], [0.183, 4.926, 6.968], [6.622, 0.43, 11.255], [1.911, 8.089, 5.965]]}}, "run_times": ["melt and quench on a learned NEP in LAMMPS, and an anneal on PET-MAD-S 1.6, 6 runs (97 to 103 atoms): 1,204 to 1,380 s each on 4 vCPUs (AMD EPYC).", "r²SCAN+rVV10 relaxation in VASP, 6 runs (97 to 103 atoms): 584 to 1,881 s each on 16 vCPUs (AMD EPYC, Intel Xeon).", "r²SCAN response to a field in VASP, 3 runs (97 to 103 atoms): 1,419 to 3,428 s each on 16 vCPUs (AMD EPYC).", "r²SCAN+rVV10 force constants in VASP, 3 runs (97 to 103 atoms): 462 to 788 s each on 16 vCPUs (AMD EPYC).", "r²SCAN+rVV10 elastic constants in VASP, 6 runs (97 to 103 atoms): 739 to 1,298 s each on 16 vCPUs (AMD EPYC).", "HSE06 levels in VASP, 4 runs (97 to 103 atoms): 108 to 204 s each on 16 vCPUs (AMD EPYC, Intel Xeon).", "r²SCAN optical spectrum in VASP, 4 runs (97 to 103 atoms): 313 to 498 s each on 16 vCPUs (AMD EPYC, Intel Xeon).", "r²SCAN response to a field in VASP, with no result: 144 s on 16 vCPUs (AMD EPYC)."]}